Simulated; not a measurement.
{"formula": "ZnSnO3", "space_group": "R3c", "property": "core-level binding energy in X-ray photoemission", "of": {"line": "O 1s"}, "method": {"name": "HSE06 without the valence electrons' spin–orbit coupling, with a core electron taken out of one atom in a supercell of 80 atoms, and the valence electrons relaxed (ΔSCF)", "program": "our DFT code", "known_error": "In our tests without moments, this calculation in HSE06 missed 25 measured lines of B to Ti by 0.45 eV on average, mostly on the low side."}, "notes": ["The hole leaves the supercell charged. Our DFT code adds 0.50 eV for its periodic images, with the electrons' permittivity of 4.2 to 4.4 that it gives in r²SCAN.", "Counted from the valence band's top, an energy tells as much of that top as of the atom's charge, and a spectrum that is counted from the Fermi level would lie higher.", "The energies are the calculation's own, with no measured line to set their scale. In the supercell, our DFT code's search for a lower state of the electrons was off. Satellites, vibrations and surfaces are left out.", "The remaining notes are on the crystal's structure and ground state.", "The gap of an oxide of Zn, Cd, In or tetravalent Sn in r²SCAN is often half the real one."], "caution": "The crystal's structure or ground state is in some doubt; see the notes after the results.", "structure": {"cell": {"a": 5.27, "c": 14.021}, "sites": [["Zn", "6a", 0, 0, 0], ["Sn", "6a", 0, 0, 0.2179], ["O", "18b", 0.0358, 0.3569, 0.2876]], "relaxed_in": "r²SCAN", "starting_structure": "a calculated one from the Materials Project"}, "values": {"binding_energy_from_the_valence_band_top_eV": 526.72, "counted_from": "the valence band's top"}, "ground_state": {"method": "r²SCAN", "program": "our DFT code", "energy_above_hull_meV_per_atom": 32, "magnetic_order": "none"}, "notes_on_the_results": {"notes": ["The same calculation in plain r²SCAN gives 528.31 eV. Part of that difference is the core's own, and alike in all of the element's crystals.", "The remaining notes are on the crystal's structure and ground state.", "Only estimates put some other structures of this formula higher, so one may still be lower. They rest partly on a stored DFT result in VASP's r²SCAN+rVV10, shifted by a fit to the scale of our DFT code's r²SCAN, and partly on a structure that a learned potential relaxed, and DFT didn't."]}, "run_times": {"this_property": ["Our DFT code, HSE06 single point (10 atoms, 4×4×4 k-mesh): 15 s on 16 vCPUs (AMD EPYC).", "Our DFT code, r²SCAN DFPT permittivity and Born charges with their ground state (10 atoms, 196 k-points, 840-point k-mesh for the field's response in a reduced basis): 2.3 min on 16 vCPUs (AMD EPYC).", "pydefect, image-charge correction: 2 s on 4 vCPUs (AMD EPYC).", "Our DFT code, HSE06 ΔSCF core-level binding energy from a ground state and a spin-polarised core-hole run (80 atoms, 2×2×2 k-mesh): 23 min on 32 vCPUs (AMD EPYC).", "Our DFT code, r²SCAN single point (10 atoms, 4×4×4 k-mesh): 3 s on 4 vCPUs (AMD EPYC).", "Our DFT code, r²SCAN ΔSCF core-level binding energy from a ground state and a spin-polarised core-hole run (80 atoms, 2×2×2 k-mesh): 59 s on 16 vCPUs (AMD EPYC).", "Together these used 13 vCPU-hours."]}}